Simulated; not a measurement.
{"series": "On fluorinated bixbyite In₂O₃(111), with 3.4 F per nm², a compound of Si hands one Cl to one In atom, and leaves with one of the surface's halogen atoms", "what_changes": "the ligands that stay", "about": "These values are gathered from the members' own records, and the series may have further members that aren't given here. A pair of members is compared in the methods that have both. The methods disagree on it if two put it in opposite orders, each by more than any stated margin, and it's otherwise too close to tell if one is within that margin. Signs are counted likewise. A percentage is null where the mean size is within the margin. Agreement between methods doesn't show that they're right.", "quantities": [{"quantity": "the barrier from the lowest earlier minimum on the surface to the saddle, in eV", "methods_and_checks": ["A model of a step in thermal atomic layer etching. Materials and reagents are varied systematically, so this pair needn't be a known or workable etch. A star marks what is bound to the surface. Each gas is the one written molecule, though some would condense or form dimers, as those of Al and Ga do strongly. Plane-wave PAW DFT on slabs in the DFT code, with no zero-point terms. A learned potential proposed the structures, r²SCAN+rVV10 converged them, and any other method is a single point on those. This sort missed our check against the temperatures at which chlorosilanes begin to exchange Cl for F on fluoride powders, which tests only an order. Over 14 cases, the path's highest point over the free reagent in r²SCAN+rVV10 put 16 of 22 like pairs (73%) in the measured order, where the mark was 75% and chance gives 50%. No other reagent or sort of surface was tested. Si(CH₃)₄, which doesn't react, lay above SiCl₄ on 5 of the 5 fluorides that have both values, where the mark was 5 of 6. No single step's measured barrier was found. RPBE has no dispersion term, so can put a state that dispersion binds, as it does a large adsorbed molecule, far too high. The methods' agreement is therefore also counted without it. A search with twice the effort and another seed led DFT to a highest saddle or a product over 0.1 eV lower in 8 of 28 repeated cases (by up to 1.19 eV), and to another sort of outcome in 3. On bare oxides alone, it found a lower one in 4 of 7. "], "members": [{"member": "SiCl₂(CH₃)₂", "note": "F* + SiCl₂(CH₃)₂ → Cl* + SiFCl(CH₃)₂. Si goes to a bridging F of the same In atom. Its own record lists a doubt. It counts from the gas bound at another site. ", "r²SCAN+rVV10": 1.15, "HSE06-D3(BJ)": 1.17, "rev-vdW-DF2": 1.18, "RPBE": 1.54, "ωB97M-V": 1.14}, {"member": "SiCl₃(CH₃)", "note": "F* + SiCl₃(CH₃) → Cl* + SiFCl₂(CH₃). Si goes to a bridging F of the same In atom. Its own record lists a doubt. It counts from the gas bound at another site. ", "r²SCAN+rVV10": 1.11, "HSE06-D3(BJ)": 1.12, "rev-vdW-DF2": 1.13, "RPBE": 1.4, "ωB97M-V": 1.1}, {"member": "SiCl₄", "note": "No reliable value was found."}, {"member": "SiHCl(CH₃)₂", "note": "F* + SiHCl(CH₃)₂ → Cl* + SiHF(CH₃)₂. Si goes to a bridging F of the same In atom. No path was converged up to one of its minima, so a higher saddle may lie there. Its own record lists a doubt. It counts from the gas bound at another site. ", "r²SCAN+rVV10": 1.23, "HSE06-D3(BJ)": 1.23, "rev-vdW-DF2": 1.2, "RPBE": 1.35, "ωB97M-V": 1.19}], "agreement": {"margin": 0.03, "all methods but RPBE": {"on_each_member's_sign": {"agree": 3, "disagree": 0}, "on_each_pair's_order": {"agree": 2, "disagree": 0, "too_close_to_tell": 1}}, "all methods": {"on_each_member's_sign": {"agree": 3, "disagree": 0}, "on_each_pair's_order": {"agree": 1, "disagree": 2}}, "HSE06-D3(BJ) against r²SCAN+rVV10": {"on_each_member's_sign": {"agree": 3, "disagree": 0}, "on_each_pair's_order": {"agree": 3, "disagree": 0}, "mean_difference": 0.01, "mean_absolute_difference_as_percent_of_the_mean_size": 0.9, "mean_absolute_difference_in_changes_between_members_as_percent_of_their_mean_size": 16.7}, "rev-vdW-DF2 against r²SCAN+rVV10": {"on_each_member's_sign": {"agree": 3, "disagree": 0}, "on_each_pair's_order": {"agree": 2, "disagree": 0, "too_close_to_tell": 1}, "mean_difference": 0.00667, "mean_absolute_difference_as_percent_of_the_mean_size": 2.3, "mean_absolute_difference_in_changes_between_members_as_percent_of_their_mean_size": 50.0}, "ωB97M-V against r²SCAN+rVV10": {"on_each_member's_sign": {"agree": 3, "disagree": 0}, "on_each_pair's_order": {"agree": 3, "disagree": 0}, "mean_difference": -0.02, "mean_absolute_difference_as_percent_of_the_mean_size": 1.7, "mean_absolute_difference_in_changes_between_members_as_percent_of_their_mean_size": 25.0}, "RPBE against r²SCAN+rVV10": {"on_each_member's_sign": {"agree": 3, "disagree": 0}, "on_each_pair's_order": {"agree": 1, "disagree": 2}, "mean_difference": 0.267, "mean_absolute_difference_as_percent_of_the_mean_size": 22.9, "mean_absolute_difference_in_changes_between_members_as_percent_of_their_mean_size": 225.0}}}, {"quantity": "the largest rise on the whole way from the reactants to the products, any desorption included, in eV", "methods_and_checks": ["A model of a step in thermal atomic layer etching. Materials and reagents are varied systematically, so this pair needn't be a known or workable etch. A star marks what is bound to the surface. Each gas is the one written molecule, though some would condense or form dimers, as those of Al and Ga do strongly. Plane-wave PAW DFT on slabs in the DFT code, with no zero-point terms. A learned potential proposed the structures, r²SCAN+rVV10 converged them, and any other method is a single point on those. This sort missed our check against the temperatures at which chlorosilanes begin to exchange Cl for F on fluoride powders, which tests only an order. Over 14 cases, the path's highest point over the free reagent in r²SCAN+rVV10 put 16 of 22 like pairs (73%) in the measured order, where the mark was 75% and chance gives 50%. No other reagent or sort of surface was tested. Si(CH₃)₄, which doesn't react, lay above SiCl₄ on 5 of the 5 fluorides that have both values, where the mark was 5 of 6. No single step's measured barrier was found. RPBE has no dispersion term, so can put a state that dispersion binds, as it does a large adsorbed molecule, far too high. The methods' agreement is therefore also counted without it. A search with twice the effort and another seed led DFT to a highest saddle or a product over 0.1 eV lower in 8 of 28 repeated cases (by up to 1.19 eV), and to another sort of outcome in 3. On bare oxides alone, it found a lower one in 4 of 7. "], "members": [{"member": "SiCl₂(CH₃)₂", "note": "F* + SiCl₂(CH₃)₂ → Cl* + SiFCl(CH₃)₂. Si goes to a bridging F of the same In atom. Its own record lists a doubt. It counts from the gas bound at another site. ", "r²SCAN+rVV10": 1.15, "HSE06-D3(BJ)": 1.17, "rev-vdW-DF2": 1.18, "RPBE": 1.69, "ωB97M-V": 1.14}, {"member": "SiCl₃(CH₃)", "note": "F* + SiCl₃(CH₃) → Cl* + SiFCl₂(CH₃). Si goes to a bridging F of the same In atom. Its own record lists a doubt. It counts from the gas bound at another site. ", "r²SCAN+rVV10": 1.11, "HSE06-D3(BJ)": 1.12, "rev-vdW-DF2": 1.13, "RPBE": 1.71, "ωB97M-V": 1.1}, {"member": "SiCl₄", "note": "No reliable value was found."}, {"member": "SiHCl(CH₃)₂", "note": "F* + SiHCl(CH₃)₂ → Cl* + SiHF(CH₃)₂. Si goes to a bridging F of the same In atom. No path was converged up to one of its minima, so a higher saddle may lie there. Its own record lists a doubt. It counts from the gas bound at another site. ", "r²SCAN+rVV10": 1.23, "HSE06-D3(BJ)": 1.23, "rev-vdW-DF2": 1.2, "RPBE": 1.42, "ωB97M-V": 1.19}], "agreement": {"margin": 0.03, "all methods but RPBE": {"on_each_member's_sign": {"agree": 3, "disagree": 0}, "on_each_pair's_order": {"agree": 2, "disagree": 0, "too_close_to_tell": 1}}, "all methods": {"on_each_member's_sign": {"agree": 3, "disagree": 0}, "on_each_pair's_order": {"agree": 0, "disagree": 2, "too_close_to_tell": 1}}, "HSE06-D3(BJ) against r²SCAN+rVV10": {"on_each_member's_sign": {"agree": 3, "disagree": 0}, "on_each_pair's_order": {"agree": 3, "disagree": 0}, "mean_difference": 0.01, "mean_absolute_difference_as_percent_of_the_mean_size": 0.9, "mean_absolute_difference_in_changes_between_members_as_percent_of_their_mean_size": 16.7}, "rev-vdW-DF2 against r²SCAN+rVV10": {"on_each_member's_sign": {"agree": 3, "disagree": 0}, "on_each_pair's_order": {"agree": 2, "disagree": 0, "too_close_to_tell": 1}, "mean_difference": 0.00667, "mean_absolute_difference_as_percent_of_the_mean_size": 2.3, "mean_absolute_difference_in_changes_between_members_as_percent_of_their_mean_size": 50.0}, "ωB97M-V against r²SCAN+rVV10": {"on_each_member's_sign": {"agree": 3, "disagree": 0}, "on_each_pair's_order": {"agree": 3, "disagree": 0}, "mean_difference": -0.02, "mean_absolute_difference_as_percent_of_the_mean_size": 1.7, "mean_absolute_difference_in_changes_between_members_as_percent_of_their_mean_size": 25.0}, "RPBE against r²SCAN+rVV10": {"on_each_member's_sign": {"agree": 3, "disagree": 0}, "on_each_pair's_order": {"agree": 0, "disagree": 2, "too_close_to_tell": 1}, "mean_difference": 0.443, "mean_absolute_difference_as_percent_of_the_mean_size": 38.1, "mean_absolute_difference_in_changes_between_members_as_percent_of_their_mean_size": 341.7}}}, {"quantity": "the saddle's energy from the gas, in eV", "methods_and_checks": ["A model of a step in thermal atomic layer etching. Materials and reagents are varied systematically, so this pair needn't be a known or workable etch. A star marks what is bound to the surface. Each gas is the one written molecule, though some would condense or form dimers, as those of Al and Ga do strongly. Plane-wave PAW DFT on slabs in the DFT code, with no zero-point terms. A learned potential proposed the structures, r²SCAN+rVV10 converged them, and any other method is a single point on those. This sort missed our check against the temperatures at which chlorosilanes begin to exchange Cl for F on fluoride powders, which tests only an order. Over 14 cases, the path's highest point over the free reagent in r²SCAN+rVV10 put 16 of 22 like pairs (73%) in the measured order, where the mark was 75% and chance gives 50%. No other reagent or sort of surface was tested. Si(CH₃)₄, which doesn't react, lay above SiCl₄ on 5 of the 5 fluorides that have both values, where the mark was 5 of 6. No single step's measured barrier was found. RPBE has no dispersion term, so can put a state that dispersion binds, as it does a large adsorbed molecule, far too high. The methods' agreement is therefore also counted without it. A search with twice the effort and another seed led DFT to a highest saddle or a product over 0.1 eV lower in 8 of 28 repeated cases (by up to 1.19 eV), and to another sort of outcome in 3. On bare oxides alone, it found a lower one in 4 of 7. "], "members": [{"member": "SiCl₂(CH₃)₂", "note": "F* + SiCl₂(CH₃)₂ → Cl* + SiFCl(CH₃)₂. Si goes to a bridging F of the same In atom. Its own record lists a doubt.", "r²SCAN+rVV10": 0.3, "HSE06-D3(BJ)": 0.24, "rev-vdW-DF2": 0.48, "RPBE": 1.69, "ωB97M-V": 0.27}, {"member": "SiCl₃(CH₃)", "note": "F* + SiCl₃(CH₃) → Cl* + SiFCl₂(CH₃). Si goes to a bridging F of the same In atom. Its own record lists a doubt.", "r²SCAN+rVV10": 0.27, "HSE06-D3(BJ)": 0.19, "rev-vdW-DF2": 0.49, "RPBE": 1.71, "ωB97M-V": 0.24}, {"member": "SiCl₄", "note": "F* + SiCl₄ → Cl* + SiFCl₃. Si goes to a bridging F of the same In atom. Its own record lists a doubt.", "r²SCAN+rVV10": 0.26, "HSE06-D3(BJ)": 0.13, "rev-vdW-DF2": 0.47, "RPBE": 1.68, "ωB97M-V": 0.23}, {"member": "SiHCl(CH₃)₂", "note": "F* + SiHCl(CH₃)₂ → Cl* + SiHF(CH₃)₂. Si goes to a bridging F of the same In atom. No path was converged up to one of its minima, so a higher saddle may lie there. Its own record lists a doubt.", "r²SCAN+rVV10": 0.3, "HSE06-D3(BJ)": 0.22, "rev-vdW-DF2": 0.43, "RPBE": 1.42, "ωB97M-V": 0.27}], "agreement": {"margin": 0.03, "all methods but RPBE": {"on_each_member's_sign": {"agree": 4, "disagree": 0}, "on_each_pair's_order": {"agree": 0, "disagree": 1, "too_close_to_tell": 5}}, "all methods": {"on_each_member's_sign": {"agree": 4, "disagree": 0}, "on_each_pair's_order": {"agree": 0, "disagree": 1, "too_close_to_tell": 5}}, "HSE06-D3(BJ) against r²SCAN+rVV10": {"on_each_member's_sign": {"agree": 4, "disagree": 0}, "on_each_pair's_order": {"agree": 2, "disagree": 0, "too_close_to_tell": 4}, "mean_difference": -0.0875, "mean_absolute_difference_as_percent_of_the_mean_size": 31.0, "mean_absolute_difference_in_changes_between_members_as_percent_of_their_mean_size": null}, "rev-vdW-DF2 against r²SCAN+rVV10": {"on_each_member's_sign": {"agree": 4, "disagree": 0}, "on_each_pair's_order": {"agree": 0, "disagree": 1, "too_close_to_tell": 5}, "mean_difference": 0.185, "mean_absolute_difference_as_percent_of_the_mean_size": 65.5, "mean_absolute_difference_in_changes_between_members_as_percent_of_their_mean_size": null}, "ωB97M-V against r²SCAN+rVV10": {"on_each_member's_sign": {"agree": 4, "disagree": 0}, "on_each_pair's_order": {"agree": 2, "disagree": 0, "too_close_to_tell": 4}, "mean_difference": -0.03, "mean_absolute_difference_as_percent_of_the_mean_size": 10.6, "mean_absolute_difference_in_changes_between_members_as_percent_of_their_mean_size": null}, "RPBE against r²SCAN+rVV10": {"on_each_member's_sign": {"agree": 4, "disagree": 0}, "on_each_pair's_order": {"agree": 0, "disagree": 1, "too_close_to_tell": 5}, "mean_difference": 1.34, "mean_absolute_difference_as_percent_of_the_mean_size": 475.2, "mean_absolute_difference_in_changes_between_members_as_percent_of_their_mean_size": null}}}, {"quantity": "the adsorption energy, in eV", "methods_and_checks": ["A model of a step in thermal atomic layer etching. Materials and reagents are varied systematically, so this pair needn't be a known or workable etch. A star marks what is bound to the surface. Each gas is the one written molecule, though some would condense or form dimers, as those of Al and Ga do strongly. Plane-wave PAW DFT on slabs in the DFT code, with no zero-point terms. A learned potential proposed the structures, r²SCAN+rVV10 converged them, and any other method is a single point on those. This sort missed our check against the temperatures at which chlorosilanes begin to exchange Cl for F on fluoride powders, which tests only an order. Over 14 cases, the path's highest point over the free reagent in r²SCAN+rVV10 put 16 of 22 like pairs (73%) in the measured order, where the mark was 75% and chance gives 50%. No other reagent or sort of surface was tested. Si(CH₃)₄, which doesn't react, lay above SiCl₄ on 5 of the 5 fluorides that have both values, where the mark was 5 of 6. No single step's measured barrier was found. RPBE has no dispersion term, so can put a state that dispersion binds, as it does a large adsorbed molecule, far too high. The methods' agreement is therefore also counted without it. A search with twice the effort and another seed led DFT to a highest saddle or a product over 0.1 eV lower in 8 of 28 repeated cases (by up to 1.19 eV), and to another sort of outcome in 3. On bare oxides alone, it found a lower one in 4 of 7. "], "members": [{"member": "SiCl₂(CH₃)₂", "note": "F* + SiCl₂(CH₃)₂ → Cl* + SiFCl(CH₃)₂. Its own record lists a doubt.", "r²SCAN+rVV10": -0.85, "HSE06-D3(BJ)": -0.94, "rev-vdW-DF2": -0.7, "RPBE": 0.15, "ωB97M-V": -0.87}, {"member": "SiCl₃(CH₃)", "note": "F* + SiCl₃(CH₃) → Cl* + SiFCl₂(CH₃). Its own record lists a doubt.", "r²SCAN+rVV10": -0.84, "HSE06-D3(BJ)": -0.93, "rev-vdW-DF2": -0.64, "RPBE": 0.31, "ωB97M-V": -0.86}, {"member": "SiCl₄", "note": "No reliable value was found."}, {"member": "SiHCl(CH₃)₂", "note": "F* + SiHCl(CH₃)₂ → Cl* + SiHF(CH₃)₂. Its own record lists a doubt.", "r²SCAN+rVV10": -0.93, "HSE06-D3(BJ)": -1.01, "rev-vdW-DF2": -0.77, "RPBE": 0.07, "ωB97M-V": -0.92}], "agreement": {"margin": 0.03, "all methods but RPBE": {"on_each_member's_sign": {"agree": 3, "disagree": 0}, "on_each_pair's_order": {"agree": 2, "disagree": 0, "too_close_to_tell": 1}}, "all methods": {"on_each_member's_sign": {"agree": 0, "disagree": 3}, "on_each_pair's_order": {"agree": 2, "disagree": 0, "too_close_to_tell": 1}}, "HSE06-D3(BJ) against r²SCAN+rVV10": {"on_each_member's_sign": {"agree": 3, "disagree": 0}, "on_each_pair's_order": {"agree": 2, "disagree": 0, "too_close_to_tell": 1}, "mean_difference": -0.0867, "mean_absolute_difference_as_percent_of_the_mean_size": 9.9, "mean_absolute_difference_in_changes_between_members_as_percent_of_their_mean_size": 11.1}, "rev-vdW-DF2 against r²SCAN+rVV10": {"on_each_member's_sign": {"agree": 3, "disagree": 0}, "on_each_pair's_order": {"agree": 2, "disagree": 0, "too_close_to_tell": 1}, "mean_difference": 0.17, "mean_absolute_difference_as_percent_of_the_mean_size": 19.5, "mean_absolute_difference_in_changes_between_members_as_percent_of_their_mean_size": 55.6}, "ωB97M-V against r²SCAN+rVV10": {"on_each_member's_sign": {"agree": 3, "disagree": 0}, "on_each_pair's_order": {"agree": 2, "disagree": 0, "too_close_to_tell": 1}, "mean_difference": -0.01, "mean_absolute_difference_as_percent_of_the_mean_size": 1.9, "mean_absolute_difference_in_changes_between_members_as_percent_of_their_mean_size": 33.3}, "RPBE against r²SCAN+rVV10": {"on_each_member's_sign": {"agree": 0, "disagree": 3}, "on_each_pair's_order": {"agree": 2, "disagree": 0, "too_close_to_tell": 1}, "mean_difference": 1.05, "mean_absolute_difference_as_percent_of_the_mean_size": 120.2, "mean_absolute_difference_in_changes_between_members_as_percent_of_their_mean_size": 166.7}}}, {"quantity": "the reaction energy, in eV", "methods_and_checks": ["A model of a step in thermal atomic layer etching. Materials and reagents are varied systematically, so this pair needn't be a known or workable etch. A star marks what is bound to the surface. Each gas is the one written molecule, though some would condense or form dimers, as those of Al and Ga do strongly. Plane-wave PAW DFT on slabs in the DFT code, with no zero-point terms. A learned potential proposed the structures, r²SCAN+rVV10 converged them, and any other method is a single point on those. This sort missed our check against the temperatures at which chlorosilanes begin to exchange Cl for F on fluoride powders, which tests only an order. Over 14 cases, the path's highest point over the free reagent in r²SCAN+rVV10 put 16 of 22 like pairs (73%) in the measured order, where the mark was 75% and chance gives 50%. No other reagent or sort of surface was tested. Si(CH₃)₄, which doesn't react, lay above SiCl₄ on 5 of the 5 fluorides that have both values, where the mark was 5 of 6. No single step's measured barrier was found. RPBE has no dispersion term, so can put a state that dispersion binds, as it does a large adsorbed molecule, far too high. The methods' agreement is therefore also counted without it. A search with twice the effort and another seed led DFT to a highest saddle or a product over 0.1 eV lower in 8 of 28 repeated cases (by up to 1.19 eV), and to another sort of outcome in 3. On bare oxides alone, it found a lower one in 4 of 7. "], "members": [{"member": "SiCl₂(CH₃)₂", "note": "F* + SiCl₂(CH₃)₂ → Cl* + SiFCl(CH₃)₂. Its own record lists a doubt. ", "r²SCAN+rVV10": -0.86, "HSE06-D3(BJ)": -0.95, "rev-vdW-DF2": -0.79, "RPBE": -0.59, "ωB97M-V": -0.88}, {"member": "SiCl₃(CH₃)", "note": "F* + SiCl₃(CH₃) → Cl* + SiFCl₂(CH₃). Its own record lists a doubt. ", "r²SCAN+rVV10": -0.91, "HSE06-D3(BJ)": -0.99, "rev-vdW-DF2": -0.83, "RPBE": -0.63, "ωB97M-V": -0.93}, {"member": "SiCl₄", "note": "F* + SiCl₄ → Cl* + SiFCl₃. Its own record lists a doubt. ", "r²SCAN+rVV10": -0.93, "HSE06-D3(BJ)": -1.01, "rev-vdW-DF2": -0.84, "RPBE": -0.64, "ωB97M-V": -0.95}, {"member": "SiHCl(CH₃)₂", "note": "F* + SiHCl(CH₃)₂ → Cl* + SiHF(CH₃)₂. Its own record lists a doubt. ", "r²SCAN+rVV10": -0.78, "HSE06-D3(BJ)": -0.87, "rev-vdW-DF2": -0.73, "RPBE": -0.51, "ωB97M-V": -0.81}], "agreement": {"margin": 0.03, "all methods but RPBE": {"on_each_member's_sign": {"agree": 4, "disagree": 0}, "on_each_pair's_order": {"agree": 5, "disagree": 0, "too_close_to_tell": 1}}, "all methods": {"on_each_member's_sign": {"agree": 4, "disagree": 0}, "on_each_pair's_order": {"agree": 5, "disagree": 0, "too_close_to_tell": 1}}, "HSE06-D3(BJ) against r²SCAN+rVV10": {"on_each_member's_sign": {"agree": 4, "disagree": 0}, "on_each_pair's_order": {"agree": 5, "disagree": 0, "too_close_to_tell": 1}, "mean_difference": -0.085, "mean_absolute_difference_as_percent_of_the_mean_size": 9.8, "mean_absolute_difference_in_changes_between_members_as_percent_of_their_mean_size": 8.0}, "rev-vdW-DF2 against r²SCAN+rVV10": {"on_each_member's_sign": {"agree": 4, "disagree": 0}, "on_each_pair's_order": {"agree": 5, "disagree": 0, "too_close_to_tell": 1}, "mean_difference": 0.0725, "mean_absolute_difference_as_percent_of_the_mean_size": 8.3, "mean_absolute_difference_in_changes_between_members_as_percent_of_their_mean_size": 26.0}, "ωB97M-V against r²SCAN+rVV10": {"on_each_member's_sign": {"agree": 4, "disagree": 0}, "on_each_pair's_order": {"agree": 5, "disagree": 0, "too_close_to_tell": 1}, "mean_difference": -0.0225, "mean_absolute_difference_as_percent_of_the_mean_size": 2.6, "mean_absolute_difference_in_changes_between_members_as_percent_of_their_mean_size": 6.0}, "RPBE against r²SCAN+rVV10": {"on_each_member's_sign": {"agree": 4, "disagree": 0}, "on_each_pair's_order": {"agree": 5, "disagree": 0, "too_close_to_tell": 1}, "mean_difference": 0.278, "mean_absolute_difference_as_percent_of_the_mean_size": 31.9, "mean_absolute_difference_in_changes_between_members_as_percent_of_their_mean_size": 14.0}}}]}